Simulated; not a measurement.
{"series": "Ge on C's site in different crystals, at a charge of 0, as a scatterer of heat", "what_changes": "the host, in order of its own conductivity", "about": "These values are gathered from the members' own records, and the series may have further members that aren't given here. A pair of members is compared in the methods that have both. The methods disagree on it if two put it in opposite orders, each by more than any stated margin, and it's otherwise too close to tell if one is within that margin. Signs are counted likewise. A percentage is null where the mean size is within the margin. Agreement between methods doesn't show that they're right.", "quantities": [{"quantity": "the thermal resistivity that 1e20 defects per cm³ add at 300 K, in m K/kW", "methods_and_checks": ["Each value is from VASP's force constants in that method, our T-matrix for one defect, and phono3py's Boltzmann equation, with our own sum over the three lowest branches. HSE06 and PBEsol take part of their force constants from r²SCAN, so the three aren't independent. Scattering by free carriers is left out, and for dopants that give them the measured added resistivity is typically four times r²SCAN's. For other impurities r²SCAN's is typically off by a factor of 1.6, either way. Both missed our pass mark of 1.5. Defects nearly always lower the conductivity, so the tally of signs says little here."], "members": [{"member": "4H-SiC", "note": "It's at 2b (0.3333, 0.6667, 0.4381).", "r²SCAN": 3.4, "HSE06": 3.39, "PBEsol": 3.76}, {"member": "3C-SiC", "r²SCAN": 2.94, "HSE06": 2.97, "PBEsol": 3.31}, {"member": "diamond", "r²SCAN": 1.39, "HSE06": 1.27, "PBEsol": 1.37}], "agreement": {"all methods": {"on_each_member's_sign": {"agree": 3, "disagree": 0}, "on_each_pair's_order": {"agree": 3, "disagree": 0}}, "HSE06 against r²SCAN": {"on_each_member's_sign": {"agree": 3, "disagree": 0}, "on_each_pair's_order": {"agree": 3, "disagree": 0}, "mean_difference": -0.0333, "mean_absolute_difference_as_percent_of_the_mean_size": 2.1, "mean_absolute_difference_in_changes_between_members_as_percent_of_their_mean_size": 7.5}, "PBEsol against r²SCAN": {"on_each_member's_sign": {"agree": 3, "disagree": 0}, "on_each_pair's_order": {"agree": 3, "disagree": 0}, "mean_difference": 0.237, "mean_absolute_difference_as_percent_of_the_mean_size": 9.7, "mean_absolute_difference_in_changes_between_members_as_percent_of_their_mean_size": 19.4}}}, {"quantity": "the fall in the conductivity, as a mean over directions, at 300 K with 1e20 defects per cm³, in per cent", "methods_and_checks": ["Each value is from VASP's force constants in that method, our T-matrix for one defect, and phono3py's Boltzmann equation, with our own sum over the three lowest branches. HSE06 and PBEsol take part of their force constants from r²SCAN, so the three aren't independent. Scattering by free carriers is left out, and for dopants that give them the measured added resistivity is typically four times r²SCAN's. For other impurities r²SCAN's is typically off by a factor of 1.6, either way. Both missed our pass mark of 1.5. Defects nearly always lower the conductivity, so the tally of signs says little here."], "members": [{"member": "4H-SiC", "note": "It's at 2b (0.3333, 0.6667, 0.4381).", "r²SCAN": 58.4, "HSE06": 60.6, "PBEsol": 60.9}, {"member": "3C-SiC", "r²SCAN": 58.4, "HSE06": 60.5, "PBEsol": 60.5}, {"member": "diamond", "r²SCAN": 75.8, "HSE06": 76.2, "PBEsol": 75.2}], "agreement": {"margin": 1.0, "all methods": {"on_each_member's_sign": {"agree": 3, "disagree": 0}, "on_each_pair's_order": {"agree": 2, "disagree": 0, "too_close_to_tell": 1}}, "HSE06 against r²SCAN": {"on_each_member's_sign": {"agree": 3, "disagree": 0}, "on_each_pair's_order": {"agree": 2, "disagree": 0, "too_close_to_tell": 1}, "mean_difference": 1.57, "mean_absolute_difference_as_percent_of_the_mean_size": 2.4, "mean_absolute_difference_in_changes_between_members_as_percent_of_their_mean_size": 10.3}, "PBEsol against r²SCAN": {"on_each_member's_sign": {"agree": 3, "disagree": 0}, "on_each_pair's_order": {"agree": 2, "disagree": 0, "too_close_to_tell": 1}, "mean_difference": 1.33, "mean_absolute_difference_as_percent_of_the_mean_size": 2.7, "mean_absolute_difference_in_changes_between_members_as_percent_of_their_mean_size": 17.8}}}, {"quantity": "the guest's mean stiffness against being moved alone, as a change in per cent from that of the atom that it replaces", "methods_and_checks": ["Each value is from VASP's force constants in that method, our T-matrix for one defect, and phono3py's Boltzmann equation, with our own sum over the three lowest branches. HSE06 and PBEsol take part of their force constants from r²SCAN, so the three aren't independent. Scattering by free carriers is left out, and for dopants that give them the measured added resistivity is typically four times r²SCAN's. For other impurities r²SCAN's is typically off by a factor of 1.6, either way. Both missed our pass mark of 1.5."], "members": [{"member": "4H-SiC", "note": "It's at 2b (0.3333, 0.6667, 0.4381).", "r²SCAN": 10.0, "HSE06": 7.0, "PBEsol": 5.0}, {"member": "3C-SiC", "r²SCAN": 8.0, "HSE06": 5.0, "PBEsol": 4.0}, {"member": "diamond", "r²SCAN": 16.0, "HSE06": 13.0, "PBEsol": 15.0}], "agreement": {"margin": 2.0, "all methods": {"on_each_member's_sign": {"agree": 3, "disagree": 0}, "on_each_pair's_order": {"agree": 2, "disagree": 0, "too_close_to_tell": 1}}, "HSE06 against r²SCAN": {"on_each_member's_sign": {"agree": 3, "disagree": 0}, "on_each_pair's_order": {"agree": 2, "disagree": 0, "too_close_to_tell": 1}, "mean_difference": -3.0, "mean_absolute_difference_as_percent_of_the_mean_size": 26.5, "mean_absolute_difference_in_changes_between_members_as_percent_of_their_mean_size": 0.0}, "PBEsol against r²SCAN": {"on_each_member's_sign": {"agree": 3, "disagree": 0}, "on_each_pair's_order": {"agree": 2, "disagree": 0, "too_close_to_tell": 1}, "mean_difference": -3.33, "mean_absolute_difference_as_percent_of_the_mean_size": 29.4, "mean_absolute_difference_in_changes_between_members_as_percent_of_their_mean_size": 50.0}}}]}